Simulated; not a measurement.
{"formula": "K3RaI4", "space_group": "P6_3/mmc", "property": "electric field gradients and quadrupole couplings", "method": {"name": "r²SCAN+rVV10", "program": "dft", "known_error": "In our tests on 74 crystals, none a known magnet or with a U, 83 quadrupole couplings lay typically 10% from the measured ones, but small ones can be far off, and in four salts with nearly degenerate d orbitals Fe's Mössbauer splittings were mostly 1.6 to 3 times too large."}, "notes": ["The gradients are for atoms at rest. Vzz is the tensor's principal value of largest size. A coupling is the size of eQVzz/h, for the isotope's tabulated quadrupole moment Q (Stone, IAEA, INDC(NDS)-0833, 2021). A site's number counts its element's sites in the structure's order.", "Spin–orbit coupling is left out, which can move the gradients at and beside I. In our tests it moved some heavy elements' by next to nothing, and Bi's in Bi₂Se₃ by over half.", "We haven't compared a gradient at Ra with measurement, so the known error doesn't cover it.", "The gradients are those of the magnetic state, whose order, uneven filling of the orbitals or slight distortion can give a site a gradient or an asymmetry that the structure's symmetry forbids. Where it makes a site's atoms differ, the largest is given. An NQR line leaves out the hyperfine field of that order, which would split it.", "The remaining notes are on the crystal's structure and ground state.", "Nearly all the compounds of Ra from which the hull is built are copies of like elements' compounds, so a missing competing phase is likelier than usual.", "Without a U, r²SCAN+rVV10 can turn an insulating oxide or halide with moments into a metal.", "r²SCAN+rVV10 can give a metal moments that are too large, or that the real one lacks, and can choose the wrong order."], "caution": "Some of these results are doubtful; see the notes after them.", "structure": {"cell": {"a": 4.872, "c": 34.361}, "sites": [["K", "2a", 0, 0, 0], ["K", "4f", "1/3", "2/3", 0.6199], ["Ra", "2c", "1/3", "2/3", 0.25], ["I", "4e", 0, 0, 0.1791], ["I", "4f", "1/3", "2/3", 0.06]], "relaxed_in": "r²SCAN+rVV10", "starting_structure": "a guess, made by putting other elements into another crystal's structure, with its cell estimated from like compounds, by learned potentials and a fit to DFT's volumes"}, "values": {"sites": {"K1": {"Vzz_1e21_V_per_m2": -0.18, "asymmetry": 0.0, "isotope": "39K", "quadrupole_coupling_size_MHz": 0.264, "highest_NQR_line_MHz": 0.132}, "K2": {"Vzz_1e21_V_per_m2": -0.17, "asymmetry": 0.0, "isotope": "39K", "quadrupole_coupling_size_MHz": 0.253, "highest_NQR_line_MHz": 0.126}, "Ra": {"Vzz_1e21_V_per_m2": 4.57, "asymmetry": 0.0}, "I1": {"Vzz_1e21_V_per_m2": 1.74, "asymmetry": 0.0, "Vzz_axis": "along c", "isotope": "127I", "quadrupole_coupling_size_MHz": 29.0, "highest_NQR_line_MHz": 8.7}, "I2": {"Vzz_1e21_V_per_m2": 1.37, "asymmetry": 0.0, "Vzz_axis": "along c", "isotope": "127I", "quadrupole_coupling_size_MHz": 22.8, "highest_NQR_line_MHz": 6.85}}}, "ground_state": {"method": "r²SCAN+rVV10", "program": "dft", "energy_above_hull_meV_per_atom": 22, "magnetic_order": "ferromagnetic", "kind_of_order_is_decided_in_this_method": false}, "notes_on_the_results": {"notes": ["By Löwdin's projections, I1's p orbital along the axis of Vzz holds 1.83 electrons, and the two across it 1.84 each on average; I2's p orbital along the axis of Vzz holds 1.91 electrons, and the two across it 1.92 each on average. These counts move charge from anions to cations, so they compare only between sites with like neighbours, and to about 0.03 electron. In our tests an imbalance of under 0.2 electron followed the gradient poorly.", "At K1, K2 and Ra, a coarser mesh of k-points may change the gradient by up to a quarter, or by 0.04 × 10²¹ V/m² where it is small.", "The remaining notes are on the crystal's structure and ground state.", "The magnetic order is undecided, since the lowest states are too close to rank with confidence."]}, "run_times": {"this_property": ["r²SCAN+rVV10 single point with electric field gradients, 2 runs (16 atoms, spin-polarised): 92 s (200 k-points) and 2.4 min (338 k-points) on 16 vCPUs (Intel Xeon).", "r²SCAN+rVV10 single point (16 atoms, 200 k-points, spin-polarised): 2.3 min on 16 vCPUs (Intel Xeon).", "Together these used 1.7 vCPU-hours."]}}